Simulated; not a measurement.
{"subject": "A step of wet etching: the Ge–Ge bond of GeH(GeH₃)(OH)–GeH₃, attacked in water by peracetic acid with HF, as an oxidant, with 3 further water molecules", "context": "The cluster is a free molecule that stands for one site of germanium, with no lattice to hold it. The etchant is met in mixtures of HF, H₂O₂ and acetic acid. Clusters and etchants are crossed systematically, so this needn't be a workable etch, and one step's rate isn't a film's etch rate.", "cluster_smiles": "[OH][GeH:1]([GeH3])[GeH3:2]", "etchant_smiles": "[OH:3][O:4]C(C)=O.F", "numbered_atoms": "1 is the centre, 2 leaves it, and 3 or an atom like it attacks, and parts from 4. Protons on N, O, S and halogens are free to move, so the names are of the starting forms.", "total_charge": 0, "method": {"search": "A learned potential (OrbMol-v2), with a correction for the solvent that we fitted to DFT, searched at random for the complexes, intermediates and saddles, with protons passing directly or by way of the other molecules. It kept only paths on which the named etchant breaks the named bond, though a water may bind the centre too, and which leave the cluster's other bonds whole. So an attack by another of the molecules, on another bond or on a capping group may be faster. Most of that search ran on a quicker network that we taught to copy the potential, which then refined the lowest. All structures are closed shells, so no path by way of radicals, or of the solid's own electrons and holes, was searched.", "structures_and_vibrations": "B3LYP-D4 in PySCF, in a C-PCM continuum of water with SMD's radii (but at least 2 Å for metals), then converged the lowest candidates, followed each saddle downhill to both its ends by relaxations in short steps, and gave the vibrations, by differences of its forces. Its basis is def2-SVP on H to F, and def2-TZVP on heavier atoms without the main groups' f functions, with diffuse functions on N, chalcogens and halogens. Every structure, vibration and energy here is from DFT or beyond. ", "energies": "Final energies are single points by PySCF, in the def2-TZVPD basis with density fitting, in SMD's continuum of water at 25 °C, with SMD18's radii for Br and I and at least 2 Å for each metal. Elements past Kr have def2's scalar-relativistic core potentials, and there is no other relativity, no spin–orbit coupling and no counterpoise correction. The second continuum is C-PCM, with 1.2 times the van der Waals radii (1.32 Å for H, and at least 2.4 Å for metals) and no surface tensions. The values in a vacuum are on the same structures. There most ions with two or more negative charges don't bind their last electrons, which only the basis holds in. CCSD(T) is a composite estimate of its basis limit in a vacuum, with ωB97M-V's solvation energy added: Hartree–Fock in quadruple zeta, MP2's correlation extrapolated from triple and quadruple zeta (both by PySCF), and Psi4's DLPNO-CCSD(T) less its local MP2 in triple zeta, with its normal cut-offs, but for a tight one on pairs and looser ones on triples. The bases are jun-cc-pV(n+d)Z for H, B to F and Al to Cl, cc-pwCVnZ for the d block, and aug-cc-pwCVnZ less its highest diffuse shell for the heavier p block, with core potentials from Cu on. The d block's outer cores and the heavier p block's d shells are correlated, and other cores are frozen. On 14 small reactions of ours, the local approximation was 0.014 eV (0.6% of their mean size) from canonical CCSD(T) on average, and at most 0.04 eV (3%), and bound every complex a little too weakly.", "charges_and_bond_orders": "Charges, Wiberg's bond orders (both in intrinsic atomic orbitals) and frontier levels are ωB97M-V's in SMD. Atoms are numbered by their lines in that point's own structure, and angles are in degrees.", "free_energies": "A free energy adds to each method's energy the zero-point and thermal terms of a rigid rotor and harmonic oscillator, with Grimme's free-rotor entropy for soft modes, at 1 mol/L. Each state is the lowest arrangement that was found for it, with no symmetry number or entropy of conformers, so values are for one bond. Changes of conformer and of hydrogen bonds, the moves of protons away from an intermediate's centre or within the reactants' and products' complexes, and a metal's uptake of water are all taken to be fast.", "barriers_and_rates": "The barrier is the largest rise in free energy along the path, from the separate reactants, their complex, or any intermediate that is reached before that rise's top. B3LYP-D4, with estimated thermal terms, judges which minima off the path are so reached. But where such a minimum seemed deep enough to raise the barrier, and its way in lay within about 30 kJ/mol of that top, ωB97M-V at 25 °C settles it for all methods. Every method's barrier is along the path that is lowest by ωB97M-V, which needn't be its own lowest. Rates are Eyring's, with no tunnelling or recrossing. The continuum is that of pure water at 25 °C at every temperature, which is a rough stand-in for a hot or concentrated bath, and its own entropy is counted in the energy. Bringing molecules together costs a gas's entropy here, so a barrier from the separate reactants probably grows too fast with temperature, by roughly 15 kJ/mol in 100 K, and these rates give no reliable activation energy."}, "known_errors": "These calculations missed their check against measurements, in every method. On 31 measured rates of molecules in water, ωB97M-V's barriers are 13 kJ/mol (17%) off on average, which is over a hundredfold in rate. It orders 49 of 53 clearly different pairs of molecules' rates rightly, but its differences are about as far off as the measured ones are large. Against 19 etch rates of Si, Ge and their compounds, each taken as one site's barrier, it's 27 kJ/mol (30%) off, and orders only 16 of 21 clear pairs rightly, so it doesn't predict selectivities. Its 22 activation energies are 30 kJ/mol (51%) too low on average. No molecule tested an oxidation, fluoride's attack on Si, or any bond of Si or Ge but Si–O, and nothing tested HfO₂, ZrO₂, a low-k film or any III–V compound but AlN. For bonds of Ge, ωB97M-V rightly makes SiGe slower than Si in TMAH, but with a barrier 40 kJ/mol (46%) too high. That of Ge in H₂O₂ is 57 (83%) too high, which wrongly makes it slower than Si there, though it really etches far faster. In our oxidations by peroxides, ωB97M-V is on average 14 kJ/mol (about 12% of the barrier) above CCSD(T) at 100 highest saddles whose O–O is over 1.7 Å, by up to 49, but on average level with it at 292 shorter ones. So a barrier with a long O–O is probably too high, and its choice between two mechanisms with unlike O–O lengths is unreliable. The products' complex is the lowest oxidised form that was found, which may lie further steps beyond the last saddle. In our own tests, three new searches in place of the one, with an earlier and less thorough way of following them up, moved 102 barriers by 4 kJ/mol (6%) on average, 13 of them by over 10, and by at most 26. Converging and vibrating the structures again in a triple-zeta basis on every atom moved 21 smaller cases' barriers by 1.2 kJ/mol (1.4%) on average, and by at most 4. The forces leave out the grid's response. Adding it, on a finer grid, moved 34 structures' free energies by 0.3 kJ/mol on average (0.4% of a typical barrier), and by at most 3.", "separate_reactants": {"about": "The zero of every level is the cluster alone at 1 mol/L, and the etchant together with its waters at 1 mol/L, each in the continuum. That leaves out the coming together of C₂H₄O₃ and HF from a dilute bath, whose free energy is +7 kJ/mol by ωB97M-V at 1 mol/L, from three waters round each.", "cluster": {"centre": "Ge2", "centre's_charge": 0.59, "centre's_neighbours": [{"atoms": "Ge2–Ge4", "group": "GeH₃, which leaves", "length_ang": 2.443, "bond_order": 0.96, "charge": 0.25}, {"atoms": "Ge2–O1", "group": "OH", "length_ang": 1.845, "bond_order": 0.73, "charge": -0.89, "hydrogen_bonds_accepted": 0, "angle_from_the_leaving_atom": 108}, {"atoms": "Ge2–Ge3", "group": "GeH₃", "length_ang": 2.444, "bond_order": 0.96, "charge": 0.25, "angle_from_the_leaving_atom": 114}, {"atoms": "Ge2–H6", "group": "H", "length_ang": 1.544, "bond_order": 0.95, "charge": -0.09, "angle_from_the_leaving_atom": 112}], "highest_filled_eV": -9.004, "lowest_empty_eV": 1.026}, "etchant_with_its_waters": {"molecules": "C₂H₄O₃ + HF + 3 H₂O", "highest_filled_eV": -11.069}}, "mechanism": "oxidation in several steps", "lowest_path_found": [{"point": "the reactants' complex", "molecules": "C₂H₄O₃ + Ge₃H₉O⁺ + F⁻ + 3 H₂O", "free_energy_at_25_C_kJ_per_mol": {"ωB97M-V": 17.2, "PBE0-D3(BJ)": 14.9, "r²SCAN-D4": 17.2, "LC-ωPBE-D3(BJ)": 14.2, "ωB97M-V in C-PCM": 29.7}, "energy_without_thermal_terms_by_ωB97M-V_kJ_per_mol": -43.4, "centre": "Ge2", "centre's_charge": 0.54, "centre's_neighbours": [{"atoms": "Ge2–Ge4", "group": "GeH₃, which leaves", "length_ang": 2.438, "bond_order": 0.98, "charge": 0.3}, {"atoms": "Ge2–O1", "group": "OH₂", "length_ang": 1.898, "bond_order": 0.6, "charge": -0.7, "hydrogen_bonds_accepted": 0, "angle_from_the_leaving_atom": 102}, {"atoms": "Ge2–Ge3", "group": "GeH₃", "length_ang": 2.439, "bond_order": 0.98, "charge": 0.3, "angle_from_the_leaving_atom": 120}, {"atoms": "Ge2–H15", "group": "H", "length_ang": 1.545, "bond_order": 0.94, "charge": -0.07, "angle_from_the_leaving_atom": 113}]}, {"point": "saddle 1", "what": "Between the two ends of its descents, Ge2–O5 forms and H26 moves from O5 to F10.", "unstable_mode_per_cm": "22i", "that_mode_mostly_changes": ["Ge2–O5"], "free_energy_at_25_C_kJ_per_mol": {"ωB97M-V": 43.8, "PBE0-D3(BJ)": 42.7, "r²SCAN-D4": 44.6, "LC-ωPBE-D3(BJ)": 38.5, "ωB97M-V in C-PCM": 58.5}, "energy_without_thermal_terms_by_ωB97M-V_kJ_per_mol": -13.7, "centre": "Ge2", "centre's_charge": 0.52, "centre's_neighbours": [{"atoms": "Ge2–Ge4", "group": "GeH₃, which leaves", "length_ang": 2.44, "bond_order": 0.97, "charge": 0.29}, {"atoms": "Ge2–O1", "group": "OH₂", "length_ang": 1.939, "bond_order": 0.57, "charge": -0.68, "hydrogen_bonds_accepted": 0, "angle_from_the_leaving_atom": 104}, {"atoms": "Ge2–Ge3", "group": "GeH₃", "length_ang": 2.444, "bond_order": 0.97, "charge": 0.3, "angle_from_the_leaving_atom": 117}, {"atoms": "Ge2–O5", "group": "OH(O)", "length_ang": 3.245, "bond_order": 0, "charge": -0.45, "hydrogen_bonds_accepted": 0, "angle_from_the_leaving_atom": 69}, {"atoms": "Ge2–H15", "group": "H", "length_ang": 1.533, "bond_order": 0.96, "charge": -0.06, "angle_from_the_leaving_atom": 117}], "other_changing_bonds": [{"atoms": "O5–H26", "length_ang": 1.061, "bond_order": 0.59}, {"atoms": "F10–H26", "length_ang": 1.356, "bond_order": 0.24}]}, {"point": "intermediate 1", "what": "an adduct", "molecules": "Ge₃C₂H₁₂O₄ + HF + 3 H₂O", "free_energy_at_25_C_kJ_per_mol": {"ωB97M-V": 23.6, "PBE0-D3(BJ)": 27.3, "r²SCAN-D4": 28.0, "LC-ωPBE-D3(BJ)": 25.0, "ωB97M-V in C-PCM": 26.6}, "energy_without_thermal_terms_by_ωB97M-V_kJ_per_mol": -31.5, "centre": "Ge2", "centre's_charge": 0.51, "centre's_neighbours": [{"atoms": "Ge2–Ge4", "group": "GeH₃, which leaves", "length_ang": 2.441, "bond_order": 0.97, "charge": 0.28}, {"atoms": "Ge2–O1", "group": "OH₂", "length_ang": 2.309, "bond_order": 0.26, "charge": -0.73, "hydrogen_bonds_accepted": 0, "angle_from_the_leaving_atom": 91}, {"atoms": "Ge2–Ge3", "group": "GeH₃", "length_ang": 2.439, "bond_order": 0.97, "charge": 0.3, "angle_from_the_leaving_atom": 120}, {"atoms": "Ge2–O5", "group": "O(O)", "length_ang": 2.062, "bond_order": 0.41, "charge": -0.44, "hydrogen_bonds_accepted": 1, "angle_from_the_leaving_atom": 96}, {"atoms": "Ge2–H15", "group": "H", "length_ang": 1.535, "bond_order": 0.94, "charge": -0.07, "angle_from_the_leaving_atom": 119}]}, {"point": "saddle 2", "what": "Between the two ends of its descents, Ge2–O6 forms, Ge4–O5 forms, Ge2–Ge4 breaks and O5–O6 breaks.", "unstable_mode_per_cm": "503i", "that_mode_mostly_changes": ["O5–O6", "Ge4–O5"], "free_energy_at_25_C_kJ_per_mol": {"ωB97M-V": 110.2, "PBE0-D3(BJ)": 93.7, "r²SCAN-D4": 59.0, "LC-ωPBE-D3(BJ)": 133.6, "ωB97M-V in C-PCM": 120.0}, "energy_without_thermal_terms_by_ωB97M-V_kJ_per_mol": 59.1, "centre": "Ge2", "centre's_charge": 0.64, "centre's_neighbours": [{"atoms": "Ge2–Ge4", "group": "GeH₃(O), which leaves", "length_ang": 2.591, "bond_order": 0.65, "charge": 0.34}, {"atoms": "Ge2–O1", "group": "OH₂", "length_ang": 2.113, "bond_order": 0.37, "charge": -0.71, "hydrogen_bonds_accepted": 0, "angle_from_the_leaving_atom": 91}, {"atoms": "Ge2–Ge3", "group": "GeH₃", "length_ang": 2.434, "bond_order": 0.96, "charge": 0.3, "angle_from_the_leaving_atom": 113}, {"atoms": "Ge2–O5", "group": "O(Ge)(O)", "length_ang": 1.938, "bond_order": 0.56, "charge": -0.5, "hydrogen_bonds_accepted": 1, "angle_from_the_leaving_atom": 64}, {"atoms": "Ge2–O6", "group": "O(C)(O)", "length_ang": 3.221, "bond_order": 0.08, "charge": -0.41, "hydrogen_bonds_accepted": 0, "angle_from_the_leaving_atom": 91}, {"atoms": "Ge2–H15", "group": "H", "length_ang": 1.535, "bond_order": 0.94, "charge": -0.07, "angle_from_the_leaving_atom": 125}], "other_changing_bonds": [{"atoms": "Ge4–O5", "length_ang": 2.448, "bond_order": 0.24}, {"atoms": "O5–O6", "length_ang": 1.762, "bond_order": 0.59}]}, {"point": "the products' complex", "molecules": "Ge₃H₉O₂F + C₂H₄O₂ + 3 H₂O", "free_energy_at_25_C_kJ_per_mol": {"ωB97M-V": -373.9, "PBE0-D3(BJ)": -348.9, "r²SCAN-D4": -351.7, "LC-ωPBE-D3(BJ)": -371.4, "ωB97M-V in C-PCM": -357.8}, "energy_without_thermal_terms_by_ωB97M-V_kJ_per_mol": -432.2, "centre": "Ge2", "centre's_charge": 1.04, "centre's_neighbours": [{"atoms": "Ge2–Ge4", "group": "GeH₃(O), which leaves", "length_ang": 3.277, "bond_order": 0, "charge": 0.81}, {"atoms": "Ge2–O1", "group": "OH₂", "length_ang": 2.529, "bond_order": 0.16, "charge": -0.72, "hydrogen_bonds_accepted": 1}, {"atoms": "Ge2–Ge3", "group": "GeH₃", "length_ang": 2.433, "bond_order": 0.95, "charge": 0.29}, {"atoms": "Ge2–O5", "group": "O(Ge)", "length_ang": 1.808, "bond_order": 0.74, "charge": -0.89, "hydrogen_bonds_accepted": 1}, {"atoms": "Ge2–F10", "group": "F", "length_ang": 1.866, "bond_order": 0.5, "charge": -0.61, "hydrogen_bonds_accepted": 1}, {"atoms": "Ge2–H15", "group": "H", "length_ang": 1.531, "bond_order": 0.91, "charge": -0.08}], "imaginary_modes_counted_as_real_per_cm": ["70i"]}], "barrier": {"at_25_C_kJ_per_mol": {"ωB97M-V": 110.2, "PBE0-D3(BJ)": 93.7, "r²SCAN-D4": 59.0, "LC-ωPBE-D3(BJ)": 133.6, "ωB97M-V in C-PCM": 120.0}, "range_over_the_methods_kJ_per_mol": 74.6, "that_range_as_percent_of_ωB97M-V's_barrier": 68, "by_ωB97M-V_it_runs": "from the separate reactants to saddle 2", "its_parts_by_ωB97M-V_kJ_per_mol": {"energy_in_a_vacuum": 82.9, "the_continuum": -23.9, "zero_point_energy": -0.5, "thermal_enthalpy": 4.7, "minus_T_times_entropy": 46.9}, "the_same_rise_by_the_structures'_B3LYP-D4_kJ_per_mol": 75.6}, "rates": [{"celsius": 25, "barrier_by_ωB97M-V_kJ_per_mol": 110.2, "log10_of_the_rate_per_second_with_1_mol_per_L_of_etchant_with_its_parts_together": {"ωB97M-V": -6.5, "PBE0-D3(BJ)": -3.6, "r²SCAN-D4": 2.5, "LC-ωPBE-D3(BJ)": -10.6, "ωB97M-V in C-PCM": -8.2}}, {"celsius": 80, "barrier_by_ωB97M-V_kJ_per_mol": 119.6, "log10_of_the_rate_per_second_with_1_mol_per_L_of_etchant_with_its_parts_together": {"ωB97M-V": -4.8, "PBE0-D3(BJ)": -2.4, "r²SCAN-D4": 2.7, "LC-ωPBE-D3(BJ)": -8.3, "ωB97M-V in C-PCM": -6.3}}], "net_reaction": {"about": "That bond's reaction with the neutral reagent, between separate molecules in the continuum with no explicit water, each at 1 mol/L but for water, which is pure. The path's own products may differ from these, as by taking up water. Against eight measured equilibria, ωB97M-V's net reactions are 28 kJ/mol (109%) too favourable for the four in which HF replaces a borate's OH, and 6 (47%) off on average for the rest.", "smiles": "CC(=O)OO + [OH][GeH]([GeH3])[GeH3] >> CC(=O)O + [OH][GeH]([GeH3])[O][GeH3]", "free_energy_at_25_C_kJ_per_mol": {"ωB97M-V": -371.0, "PBE0-D3(BJ)": -351.6, "r²SCAN-D4": -354.6, "LC-ωPBE-D3(BJ)": -370.7, "CCSD(T)": -374.3, "ωB97M-V in C-PCM": -363.6}, "energy_without_thermal_terms_by_ωB97M-V_kJ_per_mol": -377.9}, "starts_in_the_search": 6597, "doubts": ["Some of these results are doubtful; see the notes after them."], "series": ["Ge(GeH₃)–GeH₃, with H or OH on the centre, in which what changes is the number of OH groups on the centre", "GeH(GeH₃)(OH)–GeH₃ with each etchant"], "structures_ang": {"the separate cluster": ["O 2.057 -0.289 0.924", "Ge 0.764 0.193 -0.300", "Ge -0.419 -1.825 -1.007", "Ge -0.672 1.883 0.724", "H 1.656 -0.690 1.712", "H 1.636 0.779 -1.431", "H -1.472 -1.474 -2.078", "H 0.562 -2.861 -1.594", "H -1.140 -2.458 0.201", "H -1.389 1.284 1.951", "H 0.155 3.101 1.184", "H -1.737 2.357 -0.285"], "the reactants' complex": ["O 0.736 -0.730 -0.043", "Ge 1.507 -0.966 1.675", "Ge -0.351 -1.858 2.979", "Ge 2.362 1.264 2.167", "O -2.775 -1.517 -0.928", "O -2.520 -0.620 0.157", "C -2.052 0.585 -0.235", "C -1.800 1.467 0.947", "O -1.856 0.876 -1.399", "F -0.474 -2.463 -1.270", "O 0.570 -1.417 -3.504", "O 1.817 0.509 -1.972", "O 0.189 2.717 -1.905", "H 0.238 -1.512 -0.512", "H 2.621 -2.005 1.417", "H -1.304 -0.722 3.381", "H -1.104 -2.903 2.137", "H 0.220 -2.525 4.244", "H 3.267 1.181 3.410", "H 1.189 2.218 2.444", "H 3.176 1.774 0.964", "H -1.858 -1.941 -1.081", "H -2.248 1.066 1.863", "H -2.190 2.471 0.729", "H -0.710 1.542 1.084", "H 1.240 -0.191 -0.768", "H 0.123 -1.847 -2.733", "H -0.151 -1.092 -4.065", "H 1.300 1.351 -2.025", "H 1.421 -0.085 -2.656", "H 0.045 3.183 -2.742", "H -0.629 2.192 -1.760"], "saddle 1": ["O -2.103 0.478 -1.136", "Ge -0.614 -0.176 -0.079", "Ge -1.753 -1.633 1.519", "Ge 0.858 -1.249 -1.702", "O 2.492 0.121 0.811", "O 2.195 0.414 2.182", "C 1.772 -0.669 2.857", "C 1.458 -0.321 4.282", "O 1.659 -1.769 2.353", "F 2.489 2.327 -0.176", "O -1.402 2.528 -2.464", "O 1.267 2.638 -2.411", "O -3.047 -1.396 -2.679", "H -1.849 1.312 -1.694", "H -0.178 1.184 0.478", "H -1.548 -1.118 2.953", "H -1.206 -3.064 1.394", "H -3.256 -1.626 1.178", "H 1.533 -2.456 -1.029", "H 1.929 -0.281 -2.232", "H -0.004 -1.749 -2.880", "H -2.495 -0.226 -1.749", "H 2.002 -1.014 4.941", "H 1.720 0.716 4.525", "H 0.379 -0.477 4.437", "H 2.486 1.099 0.398", "H -1.740 3.344 -2.063", "H -0.404 2.592 -2.410", "H 1.577 1.904 -2.964", "H 1.732 2.506 -1.530", "H -3.658 -1.981 -2.201", "H -2.290 -1.961 -2.909"], "intermediate 1": ["O -2.400 1.444 -0.938", "Ge -0.281 0.661 -0.460", "Ge 0.529 2.933 -0.819", "Ge -0.985 -0.066 1.761", "O 1.579 -0.227 -0.389", "O 2.285 0.193 0.784", "C 3.455 0.814 0.503", "C 4.105 1.289 1.768", "O 3.879 0.967 -0.622", "F 1.641 -2.636 -0.407", "O -0.680 -3.214 -1.788", "O -4.096 -0.599 -0.747", "O -2.768 -2.866 -0.044", "H -3.058 0.691 -0.871", "H -0.562 -0.241 -1.671", "H 1.003 3.105 -2.275", "H 1.704 3.221 0.133", "H -0.608 3.931 -0.532", "H -0.254 0.769 2.829", "H -2.502 0.118 1.933", "H -0.623 -1.552 1.957", "H -0.741 -2.478 -2.417", "H 5.179 1.060 1.725", "H 3.986 2.383 1.813", "H 3.650 0.840 2.660", "H 1.624 -1.613 -0.377", "H -1.994 -2.994 -0.648", "H 0.160 -3.051 -1.309", "H -3.609 -1.429 -0.501", "H -2.701 2.112 -0.302", "H -2.380 -2.762 0.839", "H -4.540 -0.801 -1.584"], "saddle 2": ["O -2.198 0.886 -1.180", "Ge -0.679 0.383 0.201", "Ge -2.027 -1.244 1.410", "Ge 0.752 -0.673 -1.683", "O 1.136 -0.109 0.668", "O 1.672 -0.109 2.346", "C 1.663 -1.319 2.842", "C 1.977 -1.331 4.327", "O 1.407 -2.346 2.217", "F 2.585 1.816 0.250", "O -1.144 2.718 -2.755", "O 1.484 3.003 -2.023", "O -2.936 -1.411 -2.357", "H -1.843 1.557 -1.842", "H -0.638 1.861 0.615", "H -1.602 -1.245 2.888", "H -1.790 -2.634 0.797", "H -3.513 -0.866 1.287", "H 2.208 -0.242 -1.899", "H -0.074 -0.258 -2.922", "H 0.649 -2.192 -1.470", "H -2.496 0.079 -1.686", "H 2.521 -0.432 4.644", "H 1.018 -1.373 4.868", "H 2.553 -2.235 4.568", "H 1.999 1.008 0.428", "H -0.194 2.788 -2.484", "H -1.121 2.449 -3.686", "H 2.058 2.695 -2.741", "H 1.844 2.576 -1.219", "H -3.128 -2.026 -1.631", "H -2.142 -1.776 -2.779"], "the products' complex": ["O 1.283 0.048 2.398", "Ge -0.740 -1.049 1.351", "Ge 0.895 -2.128 -0.092", "Ge -1.690 2.060 1.765", "O -1.146 0.618 0.780", "O 0.998 1.114 -1.871", "C -0.076 0.911 -2.432", "C -0.217 0.742 -3.915", "O -1.218 0.804 -1.776", "F -2.301 -1.874 0.747", "O 3.047 -2.001 3.047", "O 1.880 1.937 0.598", "O -2.959 -1.508 -1.916", "H 1.567 0.754 1.754", "H -1.005 -1.222 2.849", "H 2.161 -1.269 -0.175", "H 0.253 -2.297 -1.477", "H 1.222 -3.504 0.513", "H -0.761 2.161 2.983", "H -1.539 3.236 0.793", "H -3.150 1.802 2.169", "H -1.110 0.798 -0.758", "H -0.473 -0.310 -4.122", "H -1.044 1.363 -4.291", "H 0.720 0.998 -4.425", "H 0.974 0.526 3.183", "H 2.863 -2.713 2.416", "H 2.436 -1.275 2.785", "H 1.505 1.629 -0.260", "H 2.824 2.072 0.427", "H -2.780 -1.711 -0.976", "H -2.420 -0.711 -2.072"]}, "notes_on_the_results": {"doubts": ["For saddle 1: the surface is so flat that the vibrations don't confirm it as a saddle.", "The structures' own method gives a barrier 35 kJ/mol lower, so ωB97M-V's own saddle may lie elsewhere."]}, "run_times": ["search by a learned potential (OrbMol-v2) plus a model of solvation (32 atoms): 889 s on 32 vCPUs (Intel Xeon).", "convergence of saddles, with the descents to their ends, by B3LYP-D4 in C-PCM water, in PySCF, 3 runs (32 atoms): 728 to 3,916 s each on 16 vCPUs (AMD EPYC, Intel Xeon).", "relaxation of the lowest candidates by B3LYP-D4 in C-PCM water, in PySCF, 5 runs (32 atoms): 252 to 1,288 s each on 16 vCPUs (AMD EPYC, Intel Xeon).", "vibrations by B3LYP-D4 in C-PCM water, in PySCF, 6 runs (32 atoms): 1,261 to 2,649 s each on 32 vCPUs (AMD EPYC, Intel Xeon).", "def2-TZVPD single points in PySCF, in four functionals in SMD water, and in ωB97M-V also in C-PCM and a vacuum, 6 runs (32 atoms): 948 to 1,616 s each on 8 vCPUs (AMD EPYC, Intel Xeon).", "search by a learned potential (OrbMol-v2) plus a model of solvation, 3 runs (12 to 20 atoms): 18 to 1,059 s each on 16 vCPUs (AMD EPYC).", "relaxation of the lowest candidates by B3LYP-D4 in C-PCM water, in PySCF, 5 runs (8 to 20 atoms): 30 to 468 s each on 4 vCPUs (AMD EPYC, Intel Xeon).", "vibrations by B3LYP-D4 in C-PCM water, in PySCF, 3 runs (12 to 20 atoms): 171 to 291 s each on 16 vCPUs (AMD EPYC, Intel Xeon).", "search by a learned potential (OrbMol-v2) plus a model of solvation, 2 runs (8 to 9 atoms): 22 to 279 s each on 4 vCPUs (AMD EPYC).", "vibrations by B3LYP-D4 in C-PCM water, in PySCF, 2 runs (8 to 9 atoms): 50 to 58 s each on 4 vCPUs (AMD EPYC).", "def2-TZVPD single points in PySCF, in four functionals in SMD water, and in ωB97M-V also in C-PCM and a vacuum, 5 runs (8 to 20 atoms): 44 to 372 s each on 4 vCPUs (AMD EPYC)."]}